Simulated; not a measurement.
{"formula": "HgBeTe2", "space_group": "I-42d", "property": "point defect", "of": {"defect": "Te vacancy"}, "method": {"name": "r²SCAN+rVV10 supercell at one k-point, searched from several starting structures in PBEsol, corrected for its size, and set against HSE06's band edges", "program": "VASP 6.6.1, with our DFT code for the band edges and the permittivity, and pydefect 0.10.1 for the correction", "known_error": "Seven anion vacancies' levels were 0.6 eV from measured ones on average; formation energies were 0.5 eV off for Schottky and Frenkel pairs, nearly all in halides, and a like calculation of neutral oxygen vacancies was 0.8 eV off."}, "notes": ["Charges from +2 to −2 were calculated, in a supercell of 48 atoms whose images lie 11.3 Å apart. There, at one mean-value k-point, away from Γ, VASP relaxed 16 defect structures with PBEsol, and then, with r²SCAN+rVV10, the best at each charge that the defect held. A relaxation stops, often at its first step in the second functional, once it is predicted to gain under 4 meV more in the first or 8 meV in the second, and that gain is counted. One that runs out of steps may have up to 50 meV left. The size correction (after Kumagai and Oba) uses a static permittivity of 14.5 to 15.0 by axis.", "Only the nearest neighbours are listed, so longer bonds may be left out.", "The remaining notes are on the crystal's structure and ground state.", "The gap in r²SCAN+rVV10 is typically 20 to 30% too narrow, by our tests.", "With spin–orbit coupling a gap in r²SCAN+rVV10 is usually too narrow, so it needn't be nearer the real one than the gap without."], "values": {"host_band_gap_eV": 1.91, "stable_charges": [2, 0, -2], "transition_levels": [{"charges": "+2/0", "above_valence_band_eV": 0.34, "below_conduction_band_eV": 1.57}, {"charges": "0/-2", "above_valence_band_eV": 0.89, "below_conduction_band_eV": 1.02}], "formation_energy_with_fermi_level_at_valence_band_top_eV": {"+2": 1.03, "+1": 1.88, "0": 1.71, "-1": 2.86, "-2": 3.49}, "formation_energy_with_fermi_level_in_mid_gap_eV": 1.58, "growth_for_these_energies": {"favours_the_defect": "most", "chemical_potentials_from_elements_at_0_K_eV": {"Te": -0.32}, "in_equilibrium_with": ["the phases into which the crystal would decompose, in its place", "elemental Hg", "solid HgTe from the Materials Project"]}, "opposite_growth": {"chemical_potentials_from_elements_at_0_K_eV": {"Te": 0.0}, "in_equilibrium_with": ["the phases into which the crystal would decompose, in its place", "elemental Te"], "adds_to_formation_energy_eV": 0.32}, "capture_of_a_carrier": {"charge_before": -1, "captures": "hole", "zero_phonon_line_eV": 1.15, "relaxation_energy_eV": 0.84, "mean_phonon_energy_meV": 10, "huang_rhys_factor": null, "classical_barrier_to_nonradiative_capture_eV": 0.03, "emission_peak_if_radiative_eV": null, "emission_width_at_300_K_eV": null}}, "structure": {"cell": {"a": 6.127, "c": 11.804}, "sites": [["Hg", "4a", 0, 0, 0], ["Be", "4b", 0, 0, 0.5], ["Te", "8d", 0.3021, 0.25, 0.125]], "relaxed_in": "r²SCAN+rVV10", "starting_structure": "a calculated one from the Alexandria database"}, "ground_state": {"method": "r²SCAN+rVV10", "program": "our DFT code", "energy_above_hull_meV_per_atom": 13, "magnetic_order": "none"}, "notes_on_the_results": {"notes": ["Aligned by the mean electrostatic potential, HSE06's valence-band top lies 0.24 eV below r²SCAN+rVV10's, and its conduction-band bottom 0.22 eV above r²SCAN+rVV10's, whose gap is 1.44 eV with the supercell's settings. These values leave out spin–orbit coupling, which narrows the ground state's gap by 0.27 eV. Unless it is said below, a deep level stays put while those edges move, so its depth changes by that edge's shift.", "The level (+2/0) takes more than one electron at once (negative U), and there the charge +1 lies 0.51 eV higher. The level (0/−2) takes more than one electron at once (negative U), and there the charge −1 lies 0.26 eV higher.", "At a charge of +2, its 2 nearest Be (at first 2.45 Å away) move about 0.6 Å outwards, and its 2 nearest Hg (at first 2.82 Å away) move about 0.55 Å outwards. At a charge of 0, one Hg atom nearby moves 1.1 Å towards the site, and then has 1 Hg at 2.75 Å and 3 Te at 3.09 to 3.23 Å, while one other Hg atom moves 0.7 Å towards the site. At a charge of −2, one Hg atom nearby moves 2.0 Å towards the site, and then has 1 Be at 2.44 Å and 1 Hg at 3.02 Å, while one other Hg atom moves 1.9 Å towards the site.", "These energies put the crystal 13 meV per atom above its competing phases of other formulas, which is within the functional's error, so it is taken as level with them, which narrows the chemical potentials' range or fixes them.", "At a charge of −1 the defect can capture a hole from the valence-band top, which frees 1.15 eV. The atoms then move, by 26.2 amu^½ Å in mass-weighted distance, and give 0.84 eV to phonons, so the emission peaks at 0.31 eV. Of that relaxation, 0.05 eV is the correction for the cell's size, mostly for the ions' polarisation beyond it. The motion and its forces are only those within the cell. By the forces that set off that motion, the phonons' mean energy is 10 meV, and so the Huang–Rhys factor is 83. That makes the band 0.22 eV wide at half its height in the cold, and 0.49 eV at 300 K. The two states' parabolas cross 0.03 eV up, which is the classical barrier to capture without light. Any error in HSE06's gap passes into these energies. This capture is at the level (0/−1), 1.15 eV above the valence-band top and 0.76 eV below the conduction-band bottom. That isn't among the levels above, since the state at a charge of −1 misses being stable by 0.26 eV where it comes nearest. In that state, with one unpaired electron and 48% of the atoms' spin on two Hg and three Te, one Hg atom nearby moves 1.9 Å towards the site, and then has 1 Be at 2.55 Å and 1 Hg at 2.92 Å, while one other Hg atom moves 1.8 Å towards the site. Stiff modes rule the phonons' mean energy, and far softer ones the atoms' motion, so that Huang–Rhys factor can't be trusted. By these energies so much of what the capture frees goes to phonons that it would hardly give light, so its peak and width are only for information. In our tests in GaN, this method's emission peaks were 0.15 to 0.9 eV too low.", "With the Fermi level less than 0.16 eV below the conduction-band bottom its energy is below zero, so it would form until it had pushed the Fermi level back."]}, "run_times": {"this_property": ["Our DFT code, r²SCAN single point, 2 runs (8 atoms): 9 s (75 k-points) and 15 s (200 k-points) on 4 vCPUs (AMD EPYC).", "Our DFT code, r²SCAN single point with band energies, 3 runs (8 atoms): from 8 s (5×5×5 k-mesh, bands at 4 k-points) to 14 s (75 k-points, bands at 19 k-points) on 4 vCPUs (AMD EPYC), summing to 36 s.", "Our DFT code, HSE06 single point with band energies (8 atoms, 75 k-points, bands at 3 k-points): 49 s on 16 vCPUs (AMD EPYC).", "Our DFT code, r²SCAN DFPT Γ-point phonons, permittivity and Born charges with their ground state (8 atoms, 5×5×5 k-mesh, 7×7×7 k-mesh for the density and further k-points of its own for the field's response): 84 s on 16 vCPUs (AMD EPYC).", "pydefect, finite-size charge corrections, 16 runs: 2 to 3 s each on 4 vCPUs (AMD EPYC), summing to 46 s.", "Its runs, timed or not, include those on the perfect crystal, and any on an element, but not those behind its hull of competing phases."]}}